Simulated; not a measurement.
{"formula": "C19H10AuClF4NPS", "space_group": "P-1", "property": "Mössbauer parameters", "of": {"nucleus": "197Au"}, "method": {"name": "r²SCAN+rVV10", "program": "dft", "known_error": "Those of linear gold(I) were 11 to 38% too small, and those of square-planar gold(III) up to 1.9 mm/s off, most of all where the measured one is near zero."}, "notes": ["Spin–orbit coupling is left out, which can move the gradients at and beside Au. In our tests it moved some heavy elements' by next to nothing, and Bi's in Bi₂Se₃ by over half.", "The line was fitted to shifts from −1.47 to +2.45 mm/s, so one outside that range may be further off.", "The remaining notes are on the crystal's structure and ground state.", "In a crystal of molecules, the gap in r²SCAN+rVV10 was typically 35 to 45% narrower than by G₀W₀ in our tests."], "structure": {"cell": {"a": 8.214, "b": 10.037, "c": 11.368, "alpha": 97.76, "beta": 97.12, "gamma": 96.18}, "sites": [["N", "2i", 0.2517, 0.0395, 0.2464], ["H", "2i", 0.0436, 0.9329, 0.7972], ["H", "2i", 0.0915, 0.8429, 0.0547], ["H", "2i", 0.158, 0.5563, 0.3006], ["H", "2i", 0.1755, 0.6818, 0.8953], ["H", "2i", 0.2369, 0.396, 0.14], ["H", "2i", 0.2536, 0.4606, 0.9391], ["H", "2i", 0.2647, 0.3194, 0.731], ["H", "2i", 0.3154, 0.8879, 0.8893], ["H", "2i", 0.4383, 0.9418, 0.0946], ["H", "2i", 0.4644, 0.725, 0.1724], ["Au", "2i", 0.0389, 0.7463, 0.4793], ["C", "2i", 0.1235, 0.7108, 0.1888], ["C", "2i", 0.127, 0.7462, 0.074], ["C", "2i", 0.1361, 0.1303, 0.7602], ["C", "2i", 0.1501, 0.0084, 0.8042], ["C", "2i", 0.1647, 0.585, 0.2127], ["C", "2i", 0.1756, 0.6565, 0.985], ["C", "2i", 0.2032, 0.9761, 0.3306], ["C", "2i", 0.2108, 0.4953, 0.1223], ["C", "2i", 0.2181, 0.5313, 0.0092], ["C", "2i", 0.2756, 0.2259, 0.7678], ["C", "2i", 0.304, 0.9831, 0.8559], ["C", "2i", 0.3615, 0.1513, 0.2942], ["C", "2i", 0.3971, 0.1732, 0.4209], ["C", "2i", 0.428, 0.2004, 0.821], ["C", "2i", 0.4387, 0.2417, 0.229], ["C", "2i", 0.4196, 0.6273, 0.5861], ["C", "2i", 0.4422, 0.0787, 0.865], ["C", "2i", 0.4541, 0.648, 0.7113], ["C", "2i", 0.4933, 0.7165, 0.5201], ["P", "2i", 0.0567, 0.8228, 0.3063], ["S", "2i", 0.2869, 0.0468, 0.4778], ["Cl", "2i", 0.0145, 0.6735, 0.6597], ["F", "2i", 0.3172, 0.5191, 0.5312], ["F", "2i", 0.4097, 0.2227, 0.1095], ["F", "2i", 0.383, 0.5591, 0.772], ["F", "2i", 0.46, 0.693, 0.4006]], "relaxed_in": "r²SCAN+rVV10", "starting_structure": "a measured one from the Crystallography Open Database"}, "values": {"sites": {"Au": {"isomer_shift_mm_per_s": null, "quadrupole_splitting_mm_per_s": -6.57, "Vzz_1e21_V_per_m2": -61.9, "asymmetry": 0.06, "Vzz_axis": "along its bonds to Cl and P"}}}, "ground_state": {"method": "r²SCAN+rVV10", "program": "dft", "energy_above_hull_meV_per_atom": 341, "magnetic_order": "none"}, "notes_on_the_results": {"notes": ["The parameters are for atoms at rest. Velocities are for the γ ray of 77.3 keV. The splitting has the sign of eQVzz, for the ground level's tabulated quadrupole moment Q of +547 mb (Stone, IAEA, INDC(NDS)-0833, 2021).", "At Au the isomer shift comes out as +3.83 mm/s.", "By Löwdin's projections in the DFT code, Au's d orbitals hold 9.64 electrons, and dxy + dx²−y² − (dxz + dyz)/2 − dz² is +0.27, with z along the axis of Vzz. These counts move charge from anions to cations, so they compare only between sites with like neighbours, and to about 0.03 electron. A positive imbalance makes Vzz more positive, but uneven p orbitals, which aren't counted, often outweigh it.", "The isomer shift is against a source in Pt, from the density at the nucleus by a straight line that is fitted to the measured shifts of 12 sites. It misses those by nearly a fifth of their range, so the shift isn't given as a value."]}, "run_times": {"this_property": ["r²SCAN+rVV10 single point with electric field gradients (76 atoms, 48 k-points): 96 s on 4 vCPUs (Intel Xeon).", "r²SCAN+rVV10 single point (76 atoms, 48 k-points): 1.9 min on 16 vCPUs (Intel Xeon).", "Together these used 37 vCPU-minutes."]}}